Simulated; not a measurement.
{"formula": "RhPtGa4", "space_group": "I4_1/amd", "property": "Bader charges", "method": {"name": "r²SCAN, with Bader's analysis of the density", "program": "our DFT code", "known_error": "In our tests on over 100 crystals, our DFT code's and VASP's mean charges of an element differed by 0.01 e in the median, and by about 0.3 e at most, in perchlorates, where our DFT code's match a calculation with all the electrons."}, "notes": ["A Bader charge is not an oxidation state: in a salt it's usually smaller, and in an alloy it also counts how the atoms share the space.", "Our own script averages the atoms' charges, and gives any maximum of the density on a bond between two like atoms of a non-metal or metalloid to those atoms.", "Electrons between the atoms, as in an electride, count as an atom's unless the density has a maximum there.", "The values leave out spin–orbit coupling."], "values": {"mean_charges_e": {"Rh": -1.09, "Pt": -1.34, "Ga": 0.61}, "mean_basin_volumes_Å3": {"Rh": 20.5, "Pt": 23.8, "Ga": 14.5}}, "structure": {"origin_choice": 2, "cell": {"a": 5.896, "c": 11.767}, "sites": [["Rh", "4a", 0, 0.75, 0.125], ["Pt", "4b", 0, 0.25, 0.375], ["Ga", "16f", 0.2421, 0, 0]], "relaxed_in": "r²SCAN", "starting_structure": "a calculated one from the Alexandria database"}, "ground_state": {"method": "r²SCAN", "program": "our DFT code", "energy_above_hull_meV_per_atom": 52, "magnetic_order": "none"}, "notes_on_the_results": {"notes": ["The remaining notes are on the crystal's structure and ground state.", "The crystal's relaxation began in space group Fddd with 12 atoms in the primitive cell, and ended within 0.03 Å of the higher symmetry of space group I4_1/amd."]}, "run_times": {"this_property": ["Our DFT code, r²SCAN single point with Bader charges (12 atoms, 432 k-points): 71 s on 4 vCPUs (Intel Xeon)."]}}